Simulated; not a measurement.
{"formula": "NiPd5Cu4", "space_group": "P4/mmm", "property": "plasma frequency and Fermi velocity", "method": {"name": "r²SCAN", "program": "The DFT code and BoltzTraP2 26.3.1", "known_error": "In our tests on 28 metals, its plasma frequencies missed the measured ones by 13% in the median and were mostly too high, most of all in the magnets Fe and FeSn, at 1.7 and 2.6 times the measured."}, "notes": ["BoltzTraP2 interpolated the bands from 3472 irreducible k-points. The sums over the Fermi surface are at 300 K, without spin–orbit coupling. The plasma frequency is Drude's, unscreened. All electrons are taken to have one mean free path λ, which isn't calculated. Correlations that make electrons heavier are left out.", "These are the figures of the magnetic order that is given, and can change much with that order.", "The remaining notes are on the crystal's structure and ground state.", "r²SCAN can give a metal moments that are too large, or that the real one lacks, and can choose the wrong order."], "caution": "The crystal's structure or ground state is in some doubt; see the notes after the results.", "structure": {"cell": {"a": 2.961, "c": 15.032}, "sites": [["Ni", "1a", 0, 0, 0], ["Pd", "1d", 0.5, 0.5, 0.5], ["Pd", "2h", 0.5, 0.5, 0.0981], ["Pd", "2h", 0.5, 0.5, 0.2993], ["Cu", "2g", 0, 0, 0.1997], ["Cu", "2g", 0, 0, 0.3999]], "relaxed_in": "r²SCAN", "starting_structure": "a calculated one from the Alexandria database"}, "values": {"plasma_frequency_eV": 4.62, "rms_fermi_velocity_1e5_m_per_s": 4.9, "resistivity_times_mean_free_path_1e-16_ohm_m2": 13.1, "lowest_plasma_frequency_eV": 4.32, "highest_plasma_frequency_eV": 4.76, "resistivity_times_mean_free_path_along_best_axis_1e-16_ohm_m2": 11.8, "resistivity_times_mean_free_path_along_worst_axis_1e-16_ohm_m2": 16.7}, "ground_state": {"method": "r²SCAN", "program": "dft", "energy_above_hull_meV_per_atom": 10, "magnetic_order": "antiferromagnetic", "kind_of_order_is_decided_in_this_method": false}, "notes_on_the_results": {"notes": ["The plasma frequency is 4.76 eV in the ab plane and 4.32 along c, with a root mean square of 4.62. On their own k-mesh, these sums have 0.45 states per eV and atom at the Fermi level.", "The resistivity times λ is 11.8 × 10⁻¹⁶ Ω m² in the ab plane and 16.7 along c, with a harmonic mean of 13.1.", "The remaining notes are on the crystal's structure and ground state.", "The magnetic order is undecided, since the lowest states are too close to rank with confidence."]}, "run_times": {"this_property": ["r²SCAN single point with band energies, 41 runs (20 atoms, 338 k-points, spin-polarised): from 64 s (bands at 45 k-points) to 3.5 min (bands at 160 k-points) on 16 vCPUs, summing to 66 min.", "BoltzTraP2, band interpolation and Boltzmann transport, 5 runs (20 atoms, 44 bands): from 11 s (45 irreducible k-points) to 46 s (1,411 irreducible k-points) on 4 vCPUs (AMD EPYC), summing to 1.7 min.", "BoltzTraP2, band interpolation and Boltzmann transport (20 atoms, 44 bands, 3,472 irreducible k-points): 84 s on 32 vCPUs (AMD EPYC).", "Together these used 18 vCPU-hours."]}}